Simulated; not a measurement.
{"formula": "LaRh2", "space_group": "Fd-3m", "property": "a structure, formation energy and energy above competing phases from up to four learned potentials", "method": {"name": "a look by learned potentials, starting from the crystal as relaxed in r²SCAN", "program": "UPET 0.3.1; MACE 0.3.16; ASE 3.30", "run_in": "the learned potential PET-MAD", "as_run": ["Learned potentials relaxed the crystal again, with its symmetry kept, so the structure and all values here come from their relaxations and not from DFT's. They give no moments and no gap. This is PET-MAD's structure."], "in_general": "Up to four learned potentials, and not DFT, relax the crystal, its elements and its likeliest competing phases: PET-MAD 1.6 and PET-OMATPES, which learned r²SCAN, and PET-OMat and MACE-MPA-0, which learned PBE. The first that suits it gives the values. None has dispersion or tells magnetic orders apart. For nine in ten dense, nonmagnetic crystals, volume was within 1% of r²SCAN's, and energy above competing phases within 25 meV per atom. ASE relaxes each structure, and our own scripts compare their energies. A gas is taken as a solid, with a fixed correction to r²SCAN's gas in the potentials that learned that functional."}, "notes": ["potential | learned from | space group | volume (Å³ per atom) | formation energy (eV per atom) | height above the lowest mixture (meV per atom)", "Fixed settings of the potentials' relaxations of a crystal and its competing phases, unless a run says otherwise: BFGS moves the atoms and the cell together, in steps of up to 0.15 Å, until the forces are under 0.003 eV/Å or ten energies in a row lie within 0.04 meV per atom. It stops after 300 steps, or fewer in a cell of over 20 atoms, and has then settled only if its energy moved by under 2 meV per atom in the last fifth of those steps."], "values": {"volume_in_a_learned_potential_at_its_own_relaxed_structure_in_Å³_per_atom": 18.78, "formation_energy_in_a_learned_potential_at_its_own_relaxed_structures_in_eV_per_atom": -0.739, "energy_above_competing_phases_in_a_learned_potential_at_its_own_relaxed_structures_in_meV_per_atom": -80}, "structure": {"origin_choice": 2, "cell": {"a": 7.651}, "sites": [["La", "8a", 0.125, 0.125, 0.125], ["Rh", "16d", 0.5, 0.5, 0.5]], "relaxed_in": "r²SCAN", "starting_structure": "a measured one from the Crystallography Open Database"}, "notes_on_the_results": {"notes": ["Learned potentials relaxed the crystal again, with its symmetry kept, so the structure and all values here come from their relaxations and not from DFT's. They give no moments and no gap. This is PET-MAD's structure.", "Relaxed LaRh₂: space group Fd-3m, 6 atoms in the primitive cell, 18.78 Å³ per atom, 10.16 g/cm³", "{\"group\": \"Fd-3m\", \"origin\": 2, \"cell\": {\"a\": 7.667}, \"sites\": [[\"La\", \"8a\", 0.125, 0.125, 0.125], [\"Rh\", \"16d\", 0.5, 0.5, 0.5]]}", "Neighbours: La has 12 Rh at 3.18 Å and 4 La at 3.32 Å. Rh has 6 Rh at 2.71 Å and 6 La at 3.18 Å [icosahedron].", "PET-MAD | r²SCAN | Fd-3m | 18.78 | −0.739 | −80", "PET-OMATPES | r²SCAN | Fd-3m | 18.71 | −0.734 | −95", "PET-OMat | PBE | Fd-3m | 19.01 | −0.677 | −88", "MACE-MPA-0 | PBE | Fd-3m | 19.19 | −0.704 | −85", "Each potential's energies are on its own scale. It relaxed the elements too, and the listed phases that were likeliest to compete: 4 compounds of other formulas. In PET-MAD the energy above these competing phases is −80 meV per atom, which is the height above the mixture.", "In PET-MAD, the lowest mixture is 67% LaRh₃ (from the Materials Project, space group P6_3/mmc) and 33% LaRh (from Alexandria, space group P6_3/mmc), by atoms. In PET-OMATPES, it is 56% La₂Rh₃ (structure by analogy, space group Cmce) and 44% LaRh₃ (from the Materials Project, space group P6_3/mmc), by atoms. In PET-OMat and MACE-MPA-0, it is 67% LaRh₃ (from the Materials Project, space group R-3m) and 33% LaRh (from Alexandria, space group P6_3/mmc), by atoms.", "Relaxing the crystal took 2 steps in PET-MAD, 2 steps in PET-OMATPES (from PET-MAD's result), 3 steps in PET-OMat and 3 steps in MACE-MPA-0."]}, "run_times": {"this_calculation": ["The learned potentials MACE-MPA-0, PET-MAD, PET-OMat and PET-OMATPES, relaxation in each, 9 runs: from 13 s (6 atoms) to 41 s (4 atoms) on 4 vCPUs (AMD EPYC), summing to 3.9 min."]}}